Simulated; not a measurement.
{"formula": "Ce2WMoN6", "space_group": "P2_1/c", "property": "orbital make-up of the electronic states", "method": {"name": "r²SCAN, with Löwdin's projections of the states", "program": "our DFT code", "known_error": "In our tests on 61 crystals, our DFT code and VASP agreed within 0.05 eV on a centre and 1 point on a share nine times in ten, but another choice of orbitals often changes a share by 10 to 60% of itself, and typically moves a centre by 0.1 eV, or by 0.3 for an early metal's d and 0.7 for a metal's p."}, "notes": ["Our DFT code projects the states on free atoms' orbitals, made orthogonal by Löwdin's method, and our own script averages over energy, so counts and shares are approximate.", "A shell's centre is the mean energy of the middle 80% of its filled states, over all its element's atoms, and its marks are the means around their 10% and 90% points. Its count includes its share of the bonds, so a formally empty shell has one too.", "What a shell has below the lowest energy that is counted, as in the 2s bands of N, O and F, is left out, so its count can be short.", "Energies are from the Fermi level, and states are counted down to −12 eV. A shell may have gaps between its marks, so its centre is a mean and needn't be a level. Weight in a distant band can pull a mark far out, and the centre too.", "Densities of states are of both spins, and are converged to about 5%, except beside narrow peaks and in dips. Those at the Fermi level are averaged over about 0.1 eV, so beside a steep edge they take in its tail.", "The rest of the states lies in shells that aren't named, such as most elements' outer s, or in no orbital, as between the atoms. Most metals' empty p shells aren't projected on, so their neighbours' counts and shares take in part of that weight.", "The d shell of Ce is wide enough to take in part of the neighbours' states, so its weight in the filled states and at the Fermi level can be too high.", "These states are calculated without spin–orbit coupling, which would split Ce 4f and W 5d.", "The remaining notes are on the crystal's structure and ground state.", "r²SCAN leaves the 4f electron of trivalent Ce at the Fermi level, which can make an insulator a metal. A partly filled 4f shell has several states in r²SCAN, and a calculation can end in one that is up to 0.1 eV per atom above the lowest."], "values": {"filled_shells": {"Ce 5d": {"electrons_per_atom": 1.4, "centre_eV": -4.37, "lower_mark_eV": -6.3, "upper_mark_eV": -2.1}, "Ce 4f": {"electrons_per_atom": 1.0, "centre_eV": -1.8, "lower_mark_eV": -4.2, "upper_mark_eV": -0.1}, "W 5d": {"electrons_per_atom": 3.5, "centre_eV": -4.99, "lower_mark_eV": -6.7, "upper_mark_eV": -1.4}, "Mo 4d": {"electrons_per_atom": 3.8, "centre_eV": -4.64, "lower_mark_eV": -6.7, "upper_mark_eV": -0.9}, "N 2p": {"electrons_per_atom": 3.9, "centre_eV": -3.95, "lower_mark_eV": -6.4, "upper_mark_eV": -1.8}}, "states_at_the_fermi_level_per_eV_per_atom": 0.55, "mean_states_per_eV_per_atom_in_ranges_from_the_fermi_level": {"−1.5 to 0 eV": 0.16, "−0.3 to 0 eV": 0.35, "0 to 0.3 eV": 1.31, "0 to 1.5 eV": 2.01}, "shares_at_the_fermi_level_percent": {"Ce 4f": 57, "Mo 4d": 18, "N 2p": 12, "W 5d": 9, "Ce 5d": 3, "the rest": 1}, "states_at_the_fermi_level_per_eV_per_atom_of_its_element": {"Ce 5d": 0.074, "Ce 4f": 1.58, "W 5d": 0.52, "Mo 4d": 0.96, "N 2p": 0.11}}, "structure": {"cell": {"a": 5.509, "b": 5.599, "c": 9.593, "beta": 125.03}, "sites": [["Ce", "4e", 0.2468, 0.048, 0.7503], ["W", "2a", 0, 0, 0], ["Mo", "2d", 0.5, 0, 0.5], ["N", "4e", 0.1577, 0.2002, 0.4603], ["N", "4e", 0.2606, 0.6984, 0.46], ["N", "4e", 0.326, 0.0177, 0.2492]], "relaxed_in": "r²SCAN", "starting_structure": "a calculated one from the Alexandria database"}, "ground_state": {"method": "r²SCAN", "program": "our DFT code", "energy_above_hull_meV_per_atom": 1, "magnetic_order": "none"}, "notes_on_the_results": {"notes": ["Within 1.5 eV of the Fermi level the density of states, per eV and atom and averaged over about 0.1 eV, is highest (5.00) at +0.55 eV. It stays above half of that from +0.28 to +0.72 eV. Within 1.5 eV of the Fermi level it is lowest (0.019) at −1.15 eV."]}, "run_times": {"this_property": ["Our DFT code, r²SCAN single point with density of states (20 atoms, 245 k-points, 1,296-point k-mesh for the density of states): 56 s on 16 vCPUs (AMD EPYC)."]}}